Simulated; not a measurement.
{"formula": "Li3PaPu2Se6", "space_group": "C2/m", "property": "relaxed structure and formation energy", "method": {"name": "r²SCAN", "program": "dft", "known_error": "On compounds of Pa to Cm in our tests, with or without rVV10, it missed over 50 measured formation enthalpies by 0.07 to 0.08 eV per atom and 147 volumes by 2.2% on average."}, "notes": ["A learned potential took the relaxation's first steps, and DFT finished it. No distortion of lower symmetry was looked for, except any that an order of spins or orbitals brings, so the crystal may be unstable against one.", "The values with spin–orbit coupling rest on a further run, with no atom moved and the spins started along c. All the others leave it out. With Pa to Cm we haven't tested the coupling's effect on the formation energy against measurement, and it can differ much between functionals and between programs.", "The hull is built from a list of measured and predicted phases of these elements, in the same method. Most of those were relaxed by a learned potential and then loosely by DFT, which in a few left the potential's cell as it was.", "In our tests the cohesive energies of Th to Cm missed by up to 1 eV per atom.", "The density takes Pu's mass number as 244.", "The states at the Fermi level are averaged over about 0.1 eV.", "A label such as Li1 counts that element's sites, in the structure's order.", "Our list of phases has no other structure of this formula, so none was compared.", "Few compounds of Pa have been made, so a missing competing phase is likelier than usual.", "A partly filled 5f shell has several states in r²SCAN, and a calculation can end in one that is up to 0.1 eV per atom above the lowest, with another gap and another ranking of the magnetic orders.", "The moments on protactinium and plutonium are the spins alone, without the orbital moment, which opposes the spin and is usually as large or larger. The real moments on protactinium and plutonium, and their order, may be quite different, or they may vanish. With five 5f electrons plutonium's real moment is about 1 μB at most, and with six it is zero, so a larger spin here doesn't mean a larger real moment.", "Protactinium and plutonium have no stable isotopes, so this crystal is radioactive.", "r²SCAN puts the filled 5f levels of protactinium and plutonium too high and the empty ones too low, which can close a gap, and then makes its magnetic order unreliable.", "r²SCAN can give a metal moments that are too large, or that the real one lacks, and can choose the wrong order."], "caution": "Some of these results are doubtful; see the notes after them.", "values": {"formation_energy_eV_per_atom": -1.693, "energy_above_hull_meV_per_atom": 14, "cohesive_energy_eV_per_atom": 4.42, "band_gap_eV": 0.0, "states_at_fermi_level_per_eV_per_atom": 0.7, "unenhanced_sommerfeld_coefficient_mJ_per_K2_per_mol_of_atoms": 1.64, "density_g_per_cm3": 6.84, "volume_Å3_per_atom": 24.56, "magnetic_order": "ferromagnetic", "kind_of_order_is_decided_in_this_method": false, "net_moment_μB_per_formula_unit": 12.0, "formation_energy_with_spin_orbit_eV_per_atom": -1.669, "band_gap_with_spin_orbit_eV": 0.0, "states_at_fermi_level_with_spin_orbit_per_eV_per_atom": 0.68, "dimensions_of_bonding": 3, "is_polar": false, "nearest_neighbours_Å": {"Li–Se": 2.84, "Pa–Se": 2.88, "Pu–Se": 2.95}, "neighbours": {"Li1": "6 Se (4 at 2.86 and 2 at 2.93 Å) [LiSe₆ octahedron, angles 86 to 94°]", "Li2": "6 Se (2 at 2.84, 2 at 2.85 and 2 at 2.98 Å) [LiSe₆ octahedron, angles 85 to 94°]", "Pa": "6 Se at 2.88 Å [PaSe₆ octahedron]", "Pu": "6 Se (2 at 2.95 and 4 at 2.96 Å) [PuSe₆ octahedron]", "Se1": "3 Li (2 at 2.85 and 1 at 2.93 Å), 1 Pa at 2.88 Å and 2 Pu at 2.95 Å", "Se2": "3 Li (1 at 2.84, 1 at 2.86 and 1 at 2.98 Å), 1 Pa at 2.88 Å and 2 Pu at 2.96 Å"}, "lowest_mixture_of_other_formulas": [{"formula": "Pu3Se4", "space_group": "I-43d", "share_of_atoms": 0.389, "formation_energy_eV_per_atom": -2.002, "structure_is_from": "the Materials Project"}, {"formula": "Li2PaSe3", "space_group": "Fddd", "share_of_atoms": 0.333, "formation_energy_eV_per_atom": -1.561, "structure_is_by_analogy": true}, {"formula": "Li2Se", "space_group": "Fm-3m", "share_of_atoms": 0.208, "formation_energy_eV_per_atom": -1.429, "structure_is_from": "the Materials Project"}, {"formula": "Pa2Se3", "space_group": "Pnma", "share_of_atoms": 0.069, "formation_energy_eV_per_atom": -1.596, "structure_is_by_analogy": true}], "energy_above_that_mixture_meV_per_atom": 14}, "structure": {"cell": {"a": 7.21, "b": 12.587, "c": 6.927, "beta": 110.35}, "sites": [["Li", "2a", 0, 0, 0], ["Li", "4g", 0, 0.3372, 0], ["Pa", "2d", 0, 0.5, 0.5], ["Pu", "4h", 0, 0.1672, 0.5], ["Se", "4i", 0.2574, 0, 0.7534], ["Se", "8j", 0.247, 0.3379, 0.7577]], "relaxed_in": "r²SCAN", "before_relaxation": {"source": "a calculated one from the Alexandria database", "left_out_as_compressed": true, "compared_with": "the relaxed cell, which is over 3% larger"}}, "notes_on_the_results": {"notes": ["Through its 6 Se, each Li shares edges with 6 Li, 2 Pa and 4 Pu, and corners with 2 Pa and 4 Pu. Through its 6 Se, Pa shares edges with 6 Li and 6 Pu, and corners with 6 Li. Through its 6 Se, Pu shares edges with 6 Li, 3 Pa and 3 Pu, and corners with 6 Li.", "The formation energy is relative to bcc Li, tetragonal Pa, distorted δ-Pu (not its usual form, antiferromagnetic in r²SCAN, unlike the real metal) and trigonal Se.", "The magnetic order is undecided, since the lowest states are too close to rank with confidence."]}, "run_times": {"relaxation_and_ground_state": ["The learned potential PET-OMat, first guess at the structure, which DFT may not use (12 atoms): 9 s on 4 vCPUs (AMD EPYC).", "r²SCAN single point (12 atoms, 36 k-points, spin-polarised): 3.0 min on 4 vCPUs (Intel Xeon).", "r²SCAN single point, 23 runs (spin-polarised): from 65 s (12 atoms, 180 k-points, light settings) to 34 min (24 atoms, 90 k-points, light settings) on 16 vCPUs (Intel Xeon), summing to 2.0 h.", "r²SCAN single point, 2 runs (24 atoms, 72 k-points, spin-polarised, light settings): 9.7 to 18 min each on 32 vCPUs (Intel Xeon).", "r²SCAN relaxation, with its SCF unconverged (12 atoms, 135 k-points, spin-polarised): 2.7 min on 16 vCPUs (Intel Xeon).", "r²SCAN relaxation (12 atoms, 135 k-points, spin-polarised, 8 steps): 29 min on 16 vCPUs (Intel Xeon).", "r²SCAN single point, with its SCF unconverged (24 atoms, 72 k-points, spin-polarised, light settings): 14 min on 16 vCPUs (Intel Xeon).", "r²SCAN single point with band energies, 3 runs (12 atoms, 288 k-points, spin-polarised): from 7.2 min (bands at 50 k-points) to 12 min (bands at 260 k-points) on 16 vCPUs, summing to 28 min.", "r²SCAN single point with density of states (12 atoms, 80 k-points, 640-point k-mesh for the density of states, spin-polarised): 4.1 min on 16 vCPUs (Intel Xeon).", "r²SCAN+SOC single point with density of states (12 atoms, 80 k-points, 640-point k-mesh for the density of states): 13 min on 16 vCPUs (Intel Xeon).", "Together these used 71 vCPU-hours."]}}